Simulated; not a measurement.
{"formula": "Ca4RhZn", "space_group": "C2/c", "property": "orbital make-up of the electronic states", "method": {"name": "r²SCAN, with Löwdin's projections of the states", "program": "our DFT code", "known_error": "In our tests on 61 crystals, our DFT code and VASP agreed within 0.05 eV on a centre and 1 point on a share nine times in ten, but another choice of orbitals often changes a share by 10 to 60% of itself, and typically moves a centre by 0.1 eV, or by 0.3 for an early metal's d and 0.7 for a metal's p."}, "notes": ["Our DFT code projects the states on free atoms' orbitals, made orthogonal by Löwdin's method, and our own script averages over energy, so counts and shares are approximate.", "A shell's centre is the mean energy of the middle 80% of its filled states, over all its element's atoms, and its marks are the means around their 10% and 90% points. Its count includes its share of the bonds, so a formally empty shell has one too.", "In our tests against measurement (in arXiv:1505.05245 and arXiv:2007.11150), r²SCAN put the d states of Zn and Cd 1.6 to 3.2 eV too high.", "Energies are from the Fermi level, and states are counted down to −12 eV, or −17 for Zn 3d. A shell may have gaps between its marks, so its centre is a mean and needn't be a level. Weight in a distant band can pull a mark far out, and the centre too.", "Densities of states are of both spins, and are converged to about 5%, except beside narrow peaks and in dips. Those at the Fermi level are averaged over about 0.1 eV, so beside a steep edge they take in its tail.", "The empty d shell of Ca is projected on for the shares, and not for the counts.", "The d shell of Ca is wide enough to take in part of the neighbours' states, so its weight at the Fermi level can be too high."], "caution": "Some of these results are doubtful; see the notes after them.", "structure": {"cell": {"a": 9.269, "b": 13.642, "c": 6.419, "beta": 120.44}, "sites": [["Ca", "8f", 0.1161, 0.1705, 0.0847], ["Ca", "8f", 0.2115, 0.4364, 0.2925], ["Rh", "4e", 0, 0.0009, 0.25], ["Zn", "4e", 0, 0.6359, 0.25]], "relaxed_in": "r²SCAN", "starting_structure": "a calculated one from the Alexandria database"}, "values": {"filled_shells": {"Rh 4d": {"electrons_per_atom": 9.0, "centre_eV": -1.94, "lower_mark_eV": -2.4, "upper_mark_eV": -1.2}, "Zn 3d": {"electrons_per_atom": 10.0, "centre_eV": -7.28, "lower_mark_eV": -7.3, "upper_mark_eV": -7.2}}, "states_at_the_fermi_level_per_eV_per_atom": 0.58, "mean_states_per_eV_per_atom_in_ranges_from_the_fermi_level": {"−1.5 to 0 eV": 0.67, "−0.3 to 0 eV": 0.59, "0 to 0.3 eV": 0.55, "0 to 1.5 eV": 0.83}, "shares_at_the_fermi_level_percent": {"Ca 3d": 51, "Rh 4d": 6, "the rest": 43}, "states_at_the_fermi_level_per_eV_per_atom_of_its_element": {"Ca 3d": 0.45, "Rh 4d": 0.19, "Zn 3d": 0.004}}, "ground_state": {"method": "r²SCAN", "program": "our DFT code", "energy_above_hull_meV_per_atom": 24, "magnetic_order": "none"}, "notes_on_the_results": {"notes": ["Within 1.5 eV of the Fermi level the density of states, per eV and atom and averaged over about 0.1 eV, is highest (1.23) at −1.20 eV. It stays above half of that from −1.48 to −1.02 eV. Within 1.5 eV of the Fermi level it is lowest (0.48) at −0.80 eV.", "The rest of the states lies in shells that aren't named, such as most elements' outer s, or in no orbital, as between the atoms. At the Fermi level it is so large that the named shells are a poor description. Most metals' empty p shells aren't projected on, so their neighbours' counts and shares take in part of that weight."]}, "run_times": {"this_property": ["Our DFT code, r²SCAN single point with density of states, 2 runs (12 atoms, 6×6×6 k-mesh, 12×12×12 k-mesh for the density of states): 78 to 87 s each on 16 vCPUs (AMD EPYC).", "Of these, the runs added for the analysis of the shells (methods run: r²SCAN) used 21 vCPU-minutes.", "Of these, the runs added for the analysis of the Fermi level (methods run: r²SCAN) used 23 vCPU-minutes.", "A calculation may also rest on runs that weren't added for it."]}}